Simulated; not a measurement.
{"formula": "MgPdAu4", "space_group": "C2/m", "property": "optical response and colour of a metal", "method": {"name": "r²SCAN", "program": "dft", "known_error": "In our tests on 21 metals, its reflectance near 633 nm missed the measured one by 4 percentage points in the median, but by 19 to 28 in copper, TiN and AuAl₂, and in an earlier test by 38 in VN."}, "notes": ["The spectrum is that of independent particles, without local fields or spin–orbit coupling. The free electrons' damping isn't calculated, but taken as 0.1 eV. The transitions between bands are smeared by 0.1 eV, and their lifetimes, which would smooth peaks and dips, are left out.", "A reflectance is a flat surface's at normal incidence, and the colour is that of its mirror reflection in daylight. They and ε are means over polarisations. The film is free-standing and has that mean ε, and the sunlight is AM1.5G. The sphere is far smaller than the wavelength, and a value for a range is a mean over photon energy.", "r²SCAN puts the filled d bands of Au too high, so any transitions from them begin too low, in a true metal by some tenths of an eV.", "The lowest plasmon is taken as the first energy at which ε₁ rises through zero with an ε₂ under 2, or under 5 if that zero is sharp."], "values": {"unscreened_plasma_energy_of_free_electrons_eV": 6.73, "least_unscreened_plasma_energy_over_polarisations_eV": 6.56, "polarisation_of_plasmon_and_onset": "none, as they are those of the mean ε", "lowest_plasmon_eV": null, "interband_onset_eV": null, "reflectance_percent": {"450 nm": 50, "550 nm": 56, "633 nm": 64, "650 nm": 65}, "permittivity_at_633_nm": {"ε1": -8.5, "ε2": 11}, "interband_ε2": {"0.5 eV": 64, "0.75 eV": 34, "1 eV": 20, "1.25 eV": 14, "1.5 eV": 12, "2 eV": 10, "3 eV": 9.4, "5 eV": 5.0}, "plasmonic_quality_−ε1/ε2_at_633_nm": 0.76, "colour_CIELAB": {"L*": 80, "a*": 4, "b*": 6, "C*": 7}, "sunlight_absorbed_by_an_opaque_piece_percent": 30, "daylight_through_a_10_nm_film_percent": 36, "width_of_hyperbolic_range_eV": 0.0, "absorption_of_a_small_sphere_in_water_um2_per_um3": {"400 to 700 nm": 24, "700 to 1350 nm": 4.3}, "mean_interband_ε2_from_800_to_2500_nm": 25}, "structure": {"cell": {"a": 4.982, "b": 8.723, "c": 4.95, "beta": 109.61}, "sites": [["Mg", "2a", 0, 0, 0], ["Pd", "2d", 0, 0.5, 0.5], ["Au", "4g", 0, 0.3359, 0], ["Au", "4h", 0, 0.1641, 0.5]], "relaxed_in": "r²SCAN", "starting_structure": "a calculated one from the Alexandria database"}, "ground_state": {"method": "r²SCAN", "program": "dft", "energy_above_hull_meV_per_atom": 28, "magnetic_order": "none"}, "notes_on_the_results": {"notes": ["The free electrons' plasma energy is 6.73 eV (6.9 nearly perpendicular to the bc plane, 6.7 at 9° from c and 6.6 along b). The mean ε₁ first rises through zero at 6.20 eV, but with an ε₂ of 4.2 that is too damped to count as a plasmon. With such a loss a zero counts only if its width is under a fifth of its energy, and this one's width is more than that energy. The mean ε has no plasmon up to 24 eV.", "The mean ε₂ of the transitions between bands is already over 1 at 0.3 eV, the lowest energy that is looked at, so no onset is given.", "At 633 nm, depending on the polarisation, the reflectance runs from 62 to 67%, a contrast of 5 points.", "The absorption of a small sphere of it in water has no strong, clear peak between 0.5 and 5 eV, but rises to 84 μm² per μm³ by 5 eV. The sphere's plasmon needs ε₁ near −3.5 and a small ε₂.", "From 5.69 eV to 7.44 eV, ε₁ is negative for one polarisation and positive for another. But to count as hyperbolic it has to be larger in size than ε₂ in both, and no such range is 0.05 eV wide. Within that stretch it comes nearest at 6.04 eV, where ε is −0.31 + 4.5i along b and 0.23 + 4.2i at 30° from c."]}, "run_times": {"this_property": ["r²SCAN single point with independent-particle optics (6 atoms, 600 k-points, 90 bands, k·p interpolation between the k-points): 2.3 min on 4 vCPUs (AMD EPYC)."]}}